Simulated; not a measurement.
{"formula": "Sr2ZnBiP", "space_group": "P2_1/m", "property": "point defect", "of": {"defect": "Bi on P's site"}, "method": {"name": "r²SCAN+rVV10 supercell at one k-point, searched from several starting structures in PBEsol, corrected for its size, and set against HSE06's band edges", "program": "VASP 6.6.1, with our DFT code for the band edges and the permittivity, and pydefect 0.10.1 for the correction"}, "notes": ["Charges from +2 to −2 were calculated, in a supercell of 50 atoms whose images lie 11.2 Å apart. There, at one mean-value k-point, away from Γ, VASP relaxed 15 defect structures with PBEsol, and then, with r²SCAN+rVV10, the best at each charge that the defect held. A relaxation stops, often at its first step in the second functional, once it is predicted to gain under 4 meV more in the first or 8 meV in the second, and that gain is counted. One that runs out of steps may have up to 50 meV left. The size correction (after Kumagai and Oba) uses a static permittivity of 13 to 20 by axis.", "The remaining notes are on the crystal's structure and ground state.", "Without spin–orbit coupling, the gap in r²SCAN+rVV10 of a compound of Pb, Bi or Po can be far wider than the real one, as it is in PbTe and Bi₂Te₃.", "With spin–orbit coupling a gap in r²SCAN+rVV10 is usually too narrow, so it needn't be nearer the real one than the gap without."], "caution": "Some of these results are doubtful; see the notes after them.", "values": {"host_band_gap_eV": 0.84, "stable_charges": [0], "transition_levels": [], "formation_energy_with_fermi_level_at_valence_band_top_eV": {"+1": 1.44, "0": 0.99}, "formation_energy_with_fermi_level_in_mid_gap_eV": 0.99, "growth_for_these_energies": {"favours_the_defect": "most", "chemical_potentials_from_elements_at_0_K_eV": {"Bi": -0.58, "P": -1.21}, "in_equilibrium_with": ["solid Sr₄Bi₃ (structure by analogy)", "solid Sr₄Zn₅₁ from the Materials Project", "solid Sr₂ZnP₂ from Alexandria", "solid SrZn₂P₂ from the Materials Project"]}}, "structure": {"cell": {"a": 7.585, "b": 4.484, "c": 9.378, "beta": 106.74}, "sites": [["Sr", "2e", 0.1946, 0.25, 0.3932], ["Sr", "2e", 0.2259, 0.25, 0.9733], ["Zn", "2e", 0.5191, 0.25, 0.74], ["Bi", "2e", 0.6938, 0.25, 0.3014], ["P", "2e", 0.8286, 0.25, 0.8235]], "relaxed_in": "r²SCAN+rVV10", "starting_structure": "a calculated one from the Alexandria database"}, "ground_state": {"method": "r²SCAN+rVV10", "program": "our DFT code", "energy_above_hull_meV_per_atom": 3, "magnetic_order": "none"}, "notes_on_the_results": {"notes": ["Aligned by the mean electrostatic potential, HSE06's valence-band top lies 0.18 eV below r²SCAN+rVV10's, and its conduction-band bottom 0.12 eV above r²SCAN+rVV10's, whose gap is 0.54 eV with the supercell's settings. These values leave out spin–orbit coupling, which narrows the ground state's gap by 0.14 eV. Unless it is said below, a deep level stays put while those edges move, so its depth changes by that edge's shift.", "The defect is neutral at every Fermi level, with no level in the gap. No positive state was found to be stable in the gap (though the crossing (+1/0) lies only 0.45 eV inside the valence band).", "At a charge of 0, it has 1 Zn at 2.56 Å and 5 Sr at 3.09 to 3.23 Å, where P had 1 Zn at 2.25 Å and 5 Sr at 2.94 to 3.05 Å.", "These energies put the crystal 3 meV per atom above its competing phases of other formulas, which is within the functional's error, so it is taken as level with them, which narrows the chemical potentials' range or fixes them.", "With the Fermi level at the valence-band top, the formation energy is 2.06 eV at a charge of +2. By these runs that charge is never stable, and in a larger cell the defect may not keep it.", "At a charge of +1, where it isn't stable, the last carriers may be the band's own, which only so small a cell holds near the defect. An electron that might trap itself beside it wasn't sought. Only the nearest neighbours are listed, so longer bonds may be left out."], "on_the_method": {"known_error": "This sort of defect wasn't checked systematically, but donors' levels deeper than 0.1 eV were 0.4 eV from measured ones on average, and anion vacancies' 0.6 eV; formation energies were 0.5 eV off for Schottky and Frenkel pairs, nearly all in halides, and a like calculation of neutral oxygen vacancies was 0.8 eV off."}}, "run_times": {"this_property": ["Our DFT code, r²SCAN single point, 2 runs (10 atoms): 10 s (36 k-points) and 22 s (120 k-points) on 4 vCPUs (AMD EPYC).", "Our DFT code, r²SCAN single point with band energies (10 atoms, 72 k-points, bands at 134 k-points): 13 s on 16 vCPUs (AMD EPYC).", "Our DFT code, r²SCAN single point with band energies, 2 runs (10 atoms, 72 k-points): 16 s (bands at 16 k-points) and 16 s (bands at 15 k-points) on 4 vCPUs (AMD EPYC).", "Our DFT code, HSE06 single point with band energies (10 atoms, 50 k-points, bands at 1 k-point): 1.7 min on 16 vCPUs (AMD EPYC).", "Our DFT code, r²SCAN single point with band energies (10 atoms, 72 k-points, bands at 4 k-points): 19 s on 4 vCPUs (Intel Xeon).", "Our DFT code, r²SCAN DFPT Γ-point phonons, permittivity and Born charges with their ground state (10 atoms, 120 k-points, further k-points of its own for the field's response): 1.9 min on 16 vCPUs (AMD EPYC).", "pydefect, finite-size charge corrections, 15 runs: 2 s each on 4 vCPUs (Intel Xeon), summing to 30 s.", "Its runs, timed or not, include those on the perfect crystal, and any on an element, but not those behind its hull of competing phases."]}}